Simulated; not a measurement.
{"formula": "Mg3(PO4)2", "space_group": "P2_1/c", "property": "effective masses", "method": {"name": "r²SCAN without spin–orbit coupling or phonons, as the bare bands' conductivity masses, averaged over each edge's carriers at 300 K", "program": "The DFT code and BoltzTraP2 26.3.1", "known_error": "We have no test on bands as narrow as its holes', whose masses depend strongly on the functional, and whose real carriers often hop as small polarons, while in our tests the electrons' masses of 12 semiconductors were 8% off HSE06's."}, "notes": ["A carrier's mass is the harmonic mean over directions.", "The distance to the next band is the least at one k-point, among the states within 0.1 eV of the edge.", "Coordinates of k are in the reciprocal axes of the conventional cell.", "The remaining notes are on the crystal's structure and ground state.", "A crystal with this formula and space group has been made, but this one began from another, predicted structure, and needn't have the same arrangement of atoms.", "The gap in r²SCAN is typically 20 to 30% too narrow, by our tests."], "caution": "The crystal's structure or ground state is in some doubt; see the notes after the results.", "structure": {"cell": {"a": 5.545, "b": 9.137, "c": 5.7, "beta": 106.91}, "sites": [["Mg", "2a", 0, 0, 0], ["Mg", "4e", 0.3539, 0.1408, 0.6004], ["P", "4e", 0.2275, 0.6413, 0.0692], ["O", "4e", 0.0082, 0.2379, 0.497], ["O", "4e", 0.2343, 0.5308, 0.2766], ["O", "4e", 0.2558, 0.5418, 0.8536], ["O", "4e", 0.4721, 0.7317, 0.1308]], "relaxed_in": "r²SCAN", "starting_structure": "a calculated one from the Alexandria database"}, "values": {"electron_mass_mₑ": 0.46, "electron_masses_by_direction_mₑ": {"along b": 0.45, "along a": 0.46, "normal to the ab plane": 0.48}, "electron_density_of_states_mass_mₑ": 0.46, "effective_density_of_conduction_states_at_300_K_per_cm3": 7.7e+18, "conduction_bottom_at": "Γ", "distance_to_the_next_conduction_band_eV": 1.96, "hole_mass_mₑ": 3.8, "hole_masses_by_direction_mₑ": {"at 4° from c": 2.2, "at 4° from the normal to the bc plane": 4.8, "along b": 7.9}, "hole_density_of_states_mass_mₑ": 3.8, "effective_density_of_valence_states_at_300_K_per_cm3": 1.8e+20, "valence_top_at": "zone-boundary point k = (0.5, 0, 0)", "distance_to_the_next_valence_band_eV": 0.0}, "ground_state": {"method": "r²SCAN", "program": "dft", "energy_above_hull_meV_per_atom": 53, "magnetic_order": "none"}, "notes_on_the_results": {"notes": ["The remaining notes are on the crystal's structure and ground state.", "The crystal lies 53 meV per atom above another structure of this formula, a measured one (COD 2017953) in space group P2_1/c too but with its atoms arranged differently."]}, "run_times": {"this_property": ["r²SCAN single point with band energies, 5 runs (26 atoms, 32 k-points): from 12 s (bands at 63 k-points) to 24 s (bands at 216 k-points) on 16 vCPUs (Intel Xeon), summing to 89 s.", "BoltzTraP2, band interpolation and Boltzmann transport (26 atoms, 7 bands, 410 irreducible k-points): 5 s on 4 vCPUs (AMD EPYC).", "Together these used 24 vCPU-minutes."]}}